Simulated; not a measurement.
{"title": "First ligand exchange, on hydroxylated α-Al₂O₃(0001), with 15.3 bridging OH per nm²: BH₃ monomer binds at O–H and loses H as H₂", "sort": "first ligand exchange", "process": "Steps of this sort occur in a precursor's half-cycle of atomic layer deposition. These molecules and this surface are one of many combinations that were calculated for comparison, and need not be a working process.", "equation": "O–H* + BH₃ → O–BH₂* + H₂", "notation": "A star marks what is bound to the surface. BH₃ arrives as a monomer. Such compounds can form dimers or chains, and the energies leave out what it takes to part those.", "surface": "hydroxylated α-Al₂O₃(0001), with 15.3 bridging OH per nm²", "molecules": ["BH₃, borane", "H₂, hydrogen"], "series": [{"series": "on several surfaces: BH₃ monomer binds at X–H and loses H as H₂", "what_changes": "the surface", "here": "hydroxylated α-Al₂O₃(0001), with 15.3 bridging OH per nm²"}, {"series": "on hydroxylated α-Al₂O₃(0001), with 15.3 bridging OH per nm²: BL₃ binds at O–H and loses L as HL", "what_changes": "the ligand L", "here": "H (monomer)"}, {"series": "on hydroxylated α-Al₂O₃(0001), with 15.3 bridging OH per nm²: a precursor of B binds at O–H and loses H as H₂", "what_changes": "the rest of the precursor", "here": "BH₃ monomer"}], "method": {"slab": "The slab was cut from the bulk crystal, with 4 Al–O₃–Al layers, of which the lowest is held. Each outer Al was replaced by three H. Its back is bare and relaxed. The cell has r²SCAN+rVV10's own lattice constants. For this record DFT relaxed all but the 35 held atoms of the slab's 154 (Al₄₉H₂₁O₈₄), in a periodic cell of 12.58 by 12.58 Å at 120° (1.37 nm²) that is 22.5 Å high. Any DFT that went into making the slab beforehand, as for its lattice constants, was done in our DFT code, another plane-wave PAW code.", "dft": "Plane-wave PAW DFT in VASP 6.6.1, with a cutoff of 500 eV, the Γ point alone, Gaussian smearing of 0.01 eV and a dipole correction. Each gas is one molecule in a box, at the same cutoff. The PAW datasets are VASP's Al, B_GW, H_GW and O_GW_new, whose projectors are applied in real space on slabs. Structures were converged on r²SCAN+rVV10's own forces, to 0.03 eV/Å unless a doubt says otherwise, by our optimiser, in which a learned potential only chooses the next point. Each energy is then a single point from a fresh start, with its total moment held at a whole number. Where a closed shell on a slab had orbitals that polarise easily, or a narrow gap, a start with opposed moments was tried too, and a triplet if that won, if the gap was narrow or, in r²SCAN+rVV10, if one atom had filled and empty levels close together. A molecule with a small gap was tried at other total moments. Other methods began from r²SCAN+rVV10's moments, and on a slab kept an open shell's total. The lowest state is given, and that search can miss a lower one. The values in HSE06-D3(BJ), rev-vdW-DF2 and RPBE are such single points on r²SCAN+rVV10's structures, and not those methods' own minima or saddles. RPBE has no dispersion term, so can put a state that dispersion binds, as it does a large adsorbed molecule, far too high. Short launches in RPBE start each run, seed its spins, and print the charges of r²SCAN+rVV10's orbitals, which they then hold still. Their energies and forces, of which VASP can warn, aren't used.", "search": "Paths were searched with the potential PET-MAD (PET-MAD-S 1.6, learned from r²SCAN without spin), with D3(BJ) added. From 18 choices of reacting atoms it relaxed 202 poses with the bonds half made, tried to climb from 30 of them to saddles, and drove the bonds from 20 other starts, and found 28 paths, repeats included. The choices were of these sorts: at an OH bonded to two Al, with that group's own hydrogen; at an OH bonded to two Al, with the proton of a neighbour, an OH bonded to two Al. A second learned potential made 147 further searches for saddles and relaxed 200 poses of the adsorbed gas. One of the lowest paths was then tried in DFT. Each saddle has a negative curvature in DFT, and was followed down on both sides. A lower path, or another reaction altogether, may exist. Any barrier between the gas and the path's start wasn't searched for in DFT.", "zero_point_terms": "They are harmonic, from the vibrations of 12 atoms at and around the reacting bonds, with all the others held. Each is for r²SCAN+rVV10's own states, and needn't suit a method whose value is between others. DFT's are from central differences of 0.03 Å, which soften the turning of an X–H, so that a free H₂'s or HF's reads up to about 200i cm⁻¹. "}, "known_errors": ["This sort of step missed our check against measurements. Against 4 measured apparent activation energies, of silanes with silica's OH and of water with Al–CH₃, with zero-point terms added, r²SCAN+rVV10 was off by 0.27 eV on average (31% of their mean size), and too low in 2. On the same structures the error was 0.26 eV (30%) in HSE06-D3(BJ), 0.28 eV (33%) in rev-vdW-DF2, 0.48 eV (56%) in RPBE. Of 5 differences over 0.3 eV between those cases, r²SCAN+rVV10 had the right sign in 3, and was off by 0.45 eV (55%) on average. One reference was measured in supercritical CO₂, and one is our slope through two measured rates. No barrier of a metal precursor, or on a nitride, was checked. As a rough test of energies, one molecule's ligand exchanges in r²SCAN+rVV10 released this share of a whole cycle's measured heat, which includes the film's condensation: 72% for Al₂O₃. These checks, and any counts of repeated searches, are from calculations in our DFT code, another code. On our DFT code's structures for 81 cases, VASP's barriers and energies differed from that code's by a mean 0.016 eV in r²SCAN+rVV10 (1.4% of their mean size), by 0.009 eV or less in HSE06-D3(BJ) and RPBE (under 1%), and by 0.031 eV in rev-vdW-DF2 (3%). In the 38 quickest of 64 cases that were repeated whole, r²SCAN+rVV10's values differed by a median 0.013 eV (1%). But three of those searches ended with another path or site, and had values up to fourfold, or 1.5 eV, apart.", "In 97 random steps of this kind, searched with one potential, a second search with twice the tries found a path more than 0.1 eV lower, or one with no barrier, in 16, where barriers averaged 0.9 eV. Three slower ones hadn't ended, and neither search can find a mechanism that wasn't among its routes.", "In our DFT code, a finer k-mesh moved barriers and reaction energies by under 0.01 eV on average (under 1%), and by 0.17 eV at most.", "Energies are electronic ones, extrapolated to no smearing, with no zero-point, thermal or entropy terms and no spin–orbit coupling. They hold for this slab and coverage, and the slab's size wasn't varied for this case."], "reacting_bonds": {"site_and_mechanism": "at an OH bonded to two Al, with the proton of a neighbour, an OH bonded to two Al", "bonds_to_form": ["H144–H156", "B155–O128"], "bonds_to_break": ["O124–H144", "B155–H156"], "pairs_that_the_search_drew_together": ["H151–O124"], "bonds_free_to_break_or_stay": ["O128–H151"]}, "outcome": "One saddle was found on the path.", "values": [{"quantity": "barrier", "definition": "The energy of the saddle less that of the path's start.", "eV": {"r²SCAN+rVV10": 0.81, "HSE06-D3(BJ)": 0.89, "rev-vdW-DF2": 0.77, "RPBE": 0.84}, "agreement": "The slab's 3 methods with dispersion span 0.12 eV, or 15% of r²SCAN+rVV10's value.", "zero_point_term_to_add_eV": {"r²SCAN+rVV10": -0.13}}, {"quantity": "saddle's energy from the gas", "definition": "The energy of the saddle less that of the reactants apart. It's negative where the saddle lies below the gas's level.", "eV": {"r²SCAN+rVV10": -0.85, "HSE06-D3(BJ)": -0.85, "rev-vdW-DF2": -0.85, "RPBE": -0.18}, "agreement": "The slab's 3 methods with dispersion agree on the sign, and span 0.00 eV, or 0% of r²SCAN+rVV10's value. RPBE, without dispersion, has the same sign as r²SCAN+rVV10.", "zero_point_term_to_add_eV": {"r²SCAN+rVV10": 0.02}}, {"quantity": "reverse barrier", "definition": "The energy of the saddle less that of the path's end.", "eV": {"r²SCAN+rVV10": 0.68, "HSE06-D3(BJ)": 0.65, "rev-vdW-DF2": 0.69, "RPBE": 0.85}, "agreement": "The slab's 3 methods with dispersion span 0.04 eV, or 6% of r²SCAN+rVV10's value.", "zero_point_term_to_add_eV": {"r²SCAN+rVV10": 0.08}}, {"quantity": "adsorption energy", "definition": "The energy of the path's start less that of the reactants apart. It's negative where the gas binds. In that state O128–B155 formed already, though none of the step's bonds has parted. Only places near the reacting sites were searched.", "eV": {"r²SCAN+rVV10": -1.66, "HSE06-D3(BJ)": -1.73, "rev-vdW-DF2": -1.62, "RPBE": -1.02}, "agreement": "The slab's 3 methods with dispersion agree on the sign, and span 0.11 eV, or 7% of r²SCAN+rVV10's value. RPBE, without dispersion, has the same sign as r²SCAN+rVV10.", "zero_point_term_to_add_eV": {"r²SCAN+rVV10": 0.15}}, {"quantity": "reaction energy", "definition": "The energy of the products apart less that of the reactants apart. It's negative where the step releases energy. The surface after was relaxed from this path's end, and may not be in its lowest form.", "eV": {"r²SCAN+rVV10": -1.43, "HSE06-D3(BJ)": -1.38, "rev-vdW-DF2": -1.45, "RPBE": -1.05}, "agreement": "The slab's 3 methods with dispersion agree on the sign, and span 0.07 eV, or 5% of r²SCAN+rVV10's value. RPBE, without dispersion, has the same sign as r²SCAN+rVV10.", "zero_point_term_to_add_eV": {"r²SCAN+rVV10": -0.13}}, {"quantity": "reaction energy before anything leaves", "definition": "The energy of the path's end less that of the reactants apart.", "eV": {"r²SCAN+rVV10": -1.52, "HSE06-D3(BJ)": -1.49, "rev-vdW-DF2": -1.54, "RPBE": -1.03}, "agreement": "The slab's 3 methods with dispersion agree on the sign, and span 0.05 eV, or 3% of r²SCAN+rVV10's value. RPBE, without dispersion, has the same sign as r²SCAN+rVV10.", "zero_point_term_to_add_eV": {"r²SCAN+rVV10": -0.06}}, {"quantity": "desorption energy of what leaves", "definition": "The energy of the products apart less that of the path's end. It includes the surface's relaxation afterwards, and no barrier to it was searched for.", "eV": {"r²SCAN+rVV10": 0.09, "HSE06-D3(BJ)": 0.11, "rev-vdW-DF2": 0.09, "RPBE": -0.02}, "agreement": "The slab's 3 methods with dispersion agree on the sign, and span 0.02 eV.", "zero_point_term_to_add_eV": {"r²SCAN+rVV10": -0.06}}], "rate_constants": {"about": "log₁₀ of rates in s⁻¹ over one saddle at one site, by harmonic transition-state theory. Each takes its method's energies, and r²SCAN+rVV10's quantum vibrations of the atoms that the zero-point terms cover, with those under 50 cm⁻¹ raised to that. The spread is that of the methods with dispersion. It isn't the whole error, since tunnelling, other paths, anharmonic motion and the other atoms' entropy are left out. None is given where a barrier is too low for the theory, or from a molecule that the method binds by under 3kT. They haven't been checked against measurements, and aren't rates of growth or etching.", "tables": [{"of": "From the path's start over the saddle. The molecule can desorb instead, so this doesn't rank gases by how readily they react.", "rates": [{"celsius": 100, "log10_per_second": {"r²SCAN+rVV10": 3.3, "HSE06-D3(BJ)": 2.3, "rev-vdW-DF2": 3.9, "RPBE": 3.0}, "spread_in_decades": 1.6}, {"celsius": 200, "log10_per_second": {"r²SCAN+rVV10": 5.2, "HSE06-D3(BJ)": 4.5, "rev-vdW-DF2": 5.7, "RPBE": 5.0}, "spread_in_decades": 1.2}, {"celsius": 300, "log10_per_second": {"r²SCAN+rVV10": 6.5, "HSE06-D3(BJ)": 5.9, "rev-vdW-DF2": 6.9, "RPBE": 6.3}, "spread_in_decades": 1.0}, {"celsius": 400, "log10_per_second": {"r²SCAN+rVV10": 7.4, "HSE06-D3(BJ)": 6.9, "rev-vdW-DF2": 7.7, "RPBE": 7.2}, "spread_in_decades": 0.8}]}]}, "notes": ["A separate search over sites and conformers found no product of this equation alone that lies more than 0.05 eV below this path's.", "DFT's first path began with a bond already parted or formed, and the way there raised its top to -0.46 eV from the reactants apart in r²SCAN+rVV10. It then tried the proposed paths that start whole and whose saddles lay below that. This record gives the second path. The first's last energy is -1.47 eV.", "HSE06-D3(BJ)'s exact exchange is on VASP's coarser grid (PRECFOCK = Fast). "], "states": {"about": "All of these are r²SCAN+rVV10's, unless a key names another method. An atom's number is its place in the cell, and a bonded neighbour is any atom within about 1.3 times the sum of the covalent radii, which at a saddle can be a mere contact. Energies count from the surface before the step, with any arriving gas far away. An imaginary wavenumber is from DFT's curvature along a direction that the optimiser's model gave, so its size is roughly a lower limit. Stiff vibrations are the harmonic ones above 1300 cm⁻¹, of the atoms around the reacting bonds alone. A slab's gap and edges are those of the whole thin slab at its k-points, surface states and underside included, so they aren't the material's own. Where a molecule has no bound empty level, its LUMO is a state of its box. The dipole is the whole cell's, and is positive where its positive end is on top. Bader's charges are from VASP's smooth valence density, in basins that critic2 found, and in tests lay up to 0.23 e from those of our DFT code (about 6% of Si's, and 10% of H's). ", "in_order": [{"state": "the surface before the step", "is": "a minimum", "lengths_Å": {"O124–H144": 0.96, "H151–O124": 2.08, "O128–H151": 0.97}, "stiff_vibrations_per_cm": [3583, 3869], "bonded_neighbours_Å": {"O124": "H144 0.96, Al110 1.82, Al103 1.93", "O128": "H151 0.97, Al109 1.82, Al100 1.92", "H144": "O124 0.96", "H151": "O128 0.97"}, "bader_charges_e": {"O124": -1.47, "O128": -1.52, "H144": 0.64, "H151": 0.67}, "gap_eV": {"r²SCAN+rVV10": 4.98, "HSE06-D3(BJ)": 5.65}, "band_edges_from_the_vacuum_eV": {"r²SCAN+rVV10": {"highest_filled": -5.57, "lowest_empty": -0.59}, "HSE06-D3(BJ)": {"highest_filled": -6.33, "lowest_empty": -0.68}}, "dipole_e_Å": 0.84}, {"state": "the arriving gas", "is": "a molecule of BH₃", "lengths_Å": {"B155–H156": 1.19}, "stiff_vibrations_per_cm": [2549, 2682, 2685], "bonded_neighbours_Å": {"B155": "H157 1.19, H158 1.19, H156 1.19", "H156": "B155 1.19"}, "bader_charges_e": {"B155": 1.86, "H156": -0.62}, "homo_lumo_gap_eV": {"r²SCAN+rVV10": 6.29, "HSE06-D3(BJ)": 7.18}}, {"state": "the path's start", "is": "a minimum", "energy_eV": -1.66, "lengths_Å": {"H144–H156": 2.45, "B155–O128": 1.58, "O124–H144": 0.96, "B155–H156": 1.22, "H151–O124": 2.03, "O128–H151": 0.99}, "stiff_vibrations_per_cm": [1330, 2373, 2386, 2441, 3325, 3865], "bonded_neighbours_Å": {"O124": "H144 0.96, Al110 1.82, Al103 1.92", "O128": "H151 0.99, B155 1.58, Al109 1.90, Al100 2.11", "H144": "O124 0.96", "H151": "O128 0.99", "B155": "H158 1.21, H157 1.22, H156 1.22, O128 1.58", "H156": "B155 1.22"}, "bader_charges_e": {"O124": -1.48, "O128": -1.55, "H144": 0.65, "H151": 0.7, "B155": 1.9, "H156": -0.64, "sum over the atoms from the gas": -0.02}, "gap_eV": {"r²SCAN+rVV10": 5.33, "HSE06-D3(BJ)": 6.06}, "dipole_e_Å": 0.38}, {"state": "the saddle", "is": "a saddle", "energy_eV": -0.85, "lengths_Å": {"H144–H156": 0.94, "B155–O128": 1.41, "O124–H144": 1.3, "B155–H156": 1.41, "H151–O124": 0.99, "O128–H151": 2.18}, "angles_deg": {"O124–H144–H156": 167, "B155–H156–H144": 115, "H156–B155–O128": 114, "H151–O128–B155": 92}, "imaginary_wavenumber_per_cm": 618, "stiff_vibrations_per_cm": [1393, 1687, 2105, 2301, 2390, 3420], "bonded_neighbours_Å": {"O124": "H151 0.99, Al110 1.88, Al103 2.04", "O128": "B155 1.41, Al109 1.82, Al100 1.93", "H144": "H156 0.94", "H151": "O124 0.99", "B155": "H157 1.22, H158 1.23, H156 1.41, O128 1.41", "H156": "H144 0.94, B155 1.41"}, "bader_charges_e": {"O124": -1.43, "O128": -1.65, "H144": 0.43, "H151": 0.68, "B155": 1.97, "H156": -0.45}, "gap_eV": {"r²SCAN+rVV10": 5.22, "HSE06-D3(BJ)": 5.9}, "dipole_e_Å": 0.48}, {"state": "the path's end", "is": "a minimum", "energy_eV": -1.52, "lengths_Å": {"H144–H156": 0.75, "B155–O128": 1.32, "O124–H144": 2.84, "B155–H156": 3.46, "H151–O124": 0.97, "O128–H151": 2.33}, "stiff_vibrations_per_cm": [1420, 2448, 2488, 3657, 4298], "bonded_neighbours_Å": {"O124": "H151 0.97, Al110 1.81, Al103 1.90", "O128": "B155 1.32, Al109 1.85, Al100 2.02", "H144": "H156 0.75", "H151": "O124 0.97", "B155": "H157 1.21, H158 1.21, O128 1.32", "H156": "H144 0.75"}, "bader_charges_e": {"O124": -1.51, "O128": -1.61, "H144": 0.05, "H151": 0.67, "B155": 2.03, "H156": -0.06}, "gap_eV": {"r²SCAN+rVV10": 4.83, "HSE06-D3(BJ)": 5.78}, "dipole_e_Å": 0.61}, {"state": "the surface after the step", "is": "a minimum", "lengths_Å": {"B155–O128": 1.32, "H151–O124": 0.97, "O128–H151": 2.34}, "stiff_vibrations_per_cm": [1423, 2446, 2488, 3663], "bonded_neighbours_Å": {"O124": "H151 0.97, Al110 1.81, Al103 1.90", "O128": "B155 1.32, Al109 1.85, Al100 2.02", "H151": "O124 0.97", "B155": "H157 1.21, H158 1.21, O128 1.32"}, "bader_charges_e": {"O124": -1.51, "O128": -1.61, "H151": 0.66, "B155": 2.03}, "gap_eV": {"r²SCAN+rVV10": 4.8, "HSE06-D3(BJ)": 5.8}, "band_edges_from_the_vacuum_eV": {"r²SCAN+rVV10": {"highest_filled": -5.86, "lowest_empty": -1.06}, "HSE06-D3(BJ)": {"highest_filled": -6.62, "lowest_empty": -0.82}}, "dipole_e_Å": 0.62}, {"state": "the leaving gas", "is": "a molecule of H₂", "lengths_Å": {"H144–H156": 0.74}, "stiff_vibrations_per_cm": [4379], "bonded_neighbours_Å": {"H144": "H156 0.74", "H156": "H144 0.74"}, "bader_charges_e": {"H144": -0.03, "H156": 0.03}, "homo_lumo_gap_eV": {"r²SCAN+rVV10": 10.86, "HSE06-D3(BJ)": 11.46}}]}, "structures": {"about": "Positions in Å of the reacting groups and the atoms that hold them, with the vacuum along +z. The slab is periodic in its plane, so two bonded atoms may be printed a cell apart. The minima and saddles are r²SCAN+rVV10's.", "the path's start": "Al100 1.75 5.20 11.35; Al103 5.39 8.29 11.39; Al109 3.59 3.09 11.68; Al110 2.68 7.79 11.72; O124 4.22 7.31 12.54; O128 3.28 4.66 12.70; H144 4.38 7.44 13.48; H151 4.04 5.28 12.55; B155 3.15 4.62 14.27; H156 3.02 5.77 14.66; H157 4.18 4.14 14.72; H158 2.20 3.93 14.57", "the saddle": "Al100 1.77 5.17 11.40; Al103 5.42 8.32 11.36; Al109 3.57 3.14 11.72; Al110 2.66 7.78 11.69; O124 4.22 7.23 12.59; O128 3.16 4.65 12.64; H144 3.94 6.66 13.73; H151 4.51 6.33 12.30; B155 3.21 4.83 14.04; H156 3.73 6.08 14.44; H157 4.00 4.14 14.66; H158 2.14 4.95 14.64", "the path's end": "Al100 1.76 5.19 11.38; Al103 5.39 8.31 11.40; Al109 3.59 3.09 11.70; Al110 2.71 7.78 11.72; O124 4.24 7.38 12.60; O128 3.15 4.58 12.71; H144 5.87 6.87 14.88; H151 4.54 6.45 12.64; B155 3.31 4.70 14.02; H156 5.81 6.53 15.54; H157 4.04 3.97 14.64; H158 2.68 5.52 14.66"}, "run_times": ["search for the step's paths with the learned potential PET-MAD and D3(BJ) (158 atoms): 5,768 s on 16 vCPUs (AMD EPYC).", "first guesses at the step's saddles with the learned potential PET-MAD and D3(BJ) (158 atoms): 422 s on 16 vCPUs (Intel Xeon).", "searches for saddles and their ends with a learned potential, and not DFT, 3 runs (158 atoms): 20 to 229 s each on one shared H100.", "turning groups about their bonds, with no energies: 2 s on 4 vCPUs (AMD EPYC).", "relaxations with a learned potential, and not DFT, 2 runs (156 to 158 atoms): 26 to 51 s each on one shared H100.", "checks of the proposed structures with the learned potential PET-MAD and D3(BJ), 2 runs (158 atoms): 55 to 426 s each on 8 vCPUs (AMD EPYC, Intel Xeon).", "r²SCAN+rVV10 relaxation in VASP, with the learned potential PET-MAD choosing the steps (154 atoms): 700 s on 16 vCPUs (AMD EPYC).", "r²SCAN+rVV10 single point in VASP, after a rough start in RPBE, 20 runs (154 to 158 atoms): 258 to 449 s each on 32 vCPUs (AMD EPYC, Intel Xeon).", "r²SCAN+rVV10 relaxation of a molecule in VASP, with the learned potential PET-MAD choosing the steps, 3 runs (2 to 4 atoms): 66 to 72 s each on 8 vCPUs (AMD EPYC, Intel Xeon).", "r²SCAN+rVV10 single point of a molecule in VASP, after a rough start in RPBE, 3 runs (2 to 4 atoms): 68 to 134 s each on 8 vCPUs (AMD EPYC, Intel Xeon).", "r²SCAN+rVV10 search for saddles and their ends in VASP, with the learned potential PET-MAD choosing the steps, 4 runs (158 atoms): 4,080 to 4,793 s each on 32 vCPUs (AMD EPYC, Intel Xeon).", "r²SCAN+rVV10 relaxation in VASP, with the learned potential PET-MAD choosing the steps, 10 runs (156 to 158 atoms): 301 to 534 s each on 32 vCPUs (AMD EPYC, Intel Xeon).", "search for the lowest product with the learned potential PET-MAD and D3(BJ) (158 atoms): 479 s on 16 vCPUs (AMD EPYC).", "relaxations with the learned potential PET-MAD and D3(BJ) (156 atoms): 104 s on 16 vCPUs (AMD EPYC).", "rev-vdW-DF2 single point of a molecule in VASP, after a rough start in RPBE, 3 runs (2 to 4 atoms): 22 to 36 s each on 8 vCPUs (AMD EPYC, Intel Xeon).", "RPBE single point of a molecule in VASP, after a rough start in RPBE, 3 runs (2 to 4 atoms): 16 to 20 s each on 8 vCPUs (AMD EPYC, Intel Xeon).", "HSE06-D3(BJ) single point of a molecule in VASP, after a rough start in RPBE, 3 runs (2 to 4 atoms): 19 to 27 s each on 8 vCPUs (AMD EPYC, Intel Xeon).", "rev-vdW-DF2 single point in VASP, after a rough start in RPBE, 10 runs (154 to 158 atoms): 217 to 400 s each on 16 vCPUs (AMD EPYC, Intel Xeon).", "RPBE single point in VASP, after a rough start in RPBE, 10 runs (154 to 158 atoms): 174 to 338 s each on 16 vCPUs (AMD EPYC, Intel Xeon).", "HSE06-D3(BJ) single point in VASP, after a rough start in RPBE, 10 runs (154 to 158 atoms): 475 to 980 s each on 32 vCPUs (AMD EPYC, Intel Xeon).", "r²SCAN+rVV10 force constants by finite differences in VASP, 11 runs (154 to 158 atoms): 3,226 to 7,731 s each on 32 vCPUs (AMD EPYC, Intel Xeon).", "r²SCAN+rVV10 force constants by finite differences in VASP, 3 runs (2 to 4 atoms): 212 to 562 s each on 8 vCPUs (AMD EPYC, Intel Xeon)."]}